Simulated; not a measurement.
{"compound": "Ti2(C6H15NSi)2(NMe2)4", "formula": "C20H54N6Si2Ti2", "g_per_mol": 530.6, "ligands_with_charges_guessed_from_their_bond_lengths": {"C6H15NSi": "CC[Si]([N-2])(CC)CC, bound by 1 N to 2 metal atoms", "NMe2": "C[N-]C, bound by 1 N"}, "crystal": "The start is a measured structure (at 100 K, Samuel D. Cosham et al., 2011, doi:10.1021/ic2015644; COD 4327002). As it's used here, it's in P2_1/c and is made of molecules, with 2 C20H54N6Si2Ti2 in a primitive cell.", "method": "Plane-wave PAW DFT in VASP 6.6.1, at 520 eV, without spin–orbit coupling. rev-vdW-DF2 relaxed the crystal, with its cell and in its starting symmetry unless a mode at Γ proved clearly unstable, and the free molecule. r²SCAN-D4, r²SCAN+rVV10 and, in all but the dearest crystals, PBE0-D4 are single points on those structures. The compound is taken to stay this crystal and to evaporate whole: melting, other crystal forms, the loss of a ligand and decomposition weren't calculated, so a value doesn't show that it can be sublimed. Each molecule is in a cube that keeps it over 9 Å from its images, with a dipole correction. The crystal's k-mesh is 2×2×2 for its energies, in a primitive cell of 10.5×11.4×12.8 Å, and repeats over at least 10.5 Å for its relaxation. PBE0's exact exchange is cut off at 7 Å in both phases. No other size of molecule was tried in the vapour. Every method shares rev-vdW-DF2's harmonic vibrations. The crystal has no thermal expansion or disorder, which overstates the entropy of sublimation and the pressure. The gas is ideal, with one conformer and any mirror image. Above its melting point the real pressure is the liquid's, which is lower. The vibrations come from finite differences, of 0.007 Å in the gas and 0.015 Å in the crystal, in a cell of 168 atoms at one k-point, with Phonopy and no dipole–dipole correction. Imaginary modes count as real, and none as under 8 cm⁻¹. By our own approximation, each group that can turn has a weak further spring, so that its entropy tends to a free rotor's and doesn't grow without limit.", "known_errors": ["In a check against measurements, rev-vdW-DF2 met our marks for enthalpies and temperatures, but missed our mark for changes between like compounds. They're mostly halides, carbonyls, cyclopentadienyls and β-diketonates, with no amide or alkoxide. Some vibrations, single points and gases' shapes were redone after its first scores.", "On 69 measured crystals the enthalpy's mean error was 13% in rev-vdW-DF2, 13% in r²SCAN-D4, 19% in r²SCAN+rVV10 and 11% in PBE0-D4, with biases of +8%, +3%, +17% and +3%. Part of that is the measurements', as two of one compound differ by 13% on average, in the 39 that have several. In rev-vdW-DF2 the change between 92 like pairs was off by 14 kJ/mol (81% of its mean size), with the right sign in 40 of the 53 changes of 10 kJ/mol or more.", "On 29, the kelvins at which a measured pressure is reached were off by 8%, 12%, 8% and 12%, in that order of methods, and the pressures by a mean 1.0, 1.6, 1.0 and 1.7 powers of ten. For the 16 metal-organics, hypothetical packings included, log10 of the calculated pressure over the measured one averaged +1.2, +1.9, +0.1 and +2.4, and 9 M(acac)3's entropies of sublimation were 12 to 20% too high, which r²SCAN+rVV10's high enthalpies offset.", "Hypothetical packings were off by 24% in 25 enthalpies and 15% in 6 temperatures, in rev-vdW-DF2. The worst temperature, ZrBr4's, was off by -44%.", "A second DFT program, our DFT code, repeated 44 early crystals' static energies on the same structures. It differed by a mean 1.5% in r²SCAN+rVV10, but was always lower in rev-vdW-DF2: by 4 to 7% for compounds with carbon, and by up to 18% for halides.", "In small crystals, 680 eV (six tested) or finer grids (five) moved the static energies by 0.6% at most. Another 3 Å on the least vacuum and the mesh's least repeat (eleven) moved them by up to 0.3%, or 2% in SbI3. A larger cell for the vibrations moved six crystals' entropies by up to 1.6%, and their lowest optical modes by up to 7%, but in 39 whose first cell had forces of over 0.04 eV/Å it moved the entropy by up to 6%, and in 17 of those a low mode by 10 to 58%. ", "For a random 30 early molecules of over 35 atoms, a longer search of the gas's shapes, from another seed, gained at most 0.6 kJ/mol (0.3% of the static energy). "], "spin": {"net_unpaired_electrons": "0", "about": "No other spin of the crystal's own molecule was calculated. The monomer's spin was chosen separately."}, "sublimation": [{"change": "Ti2(C6H15NSi)2(NMe2)4, crystal → Ti2(C6H15NSi)2(NMe2)4, gas", "static_energy_kJ_per_mol": {"rev-vdW-DF2": 150.9, "r²SCAN-D4": 130.9, "r²SCAN+rVV10": 152.8, "PBE0-D4": 121.1, "range": "31.7 kJ/mol, 23% of their mean size"}, "enthalpy_at_298_K_kJ_per_mol": {"rev-vdW-DF2": 149.4, "r²SCAN-D4": 129.4, "r²SCAN+rVV10": 151.3, "PBE0-D4": 119.6, "range": "31.7 kJ/mol, 23% of their mean size"}, "entropy_at_298_K_and_1_bar_J_per_mol_K": 232, "zero_point_change_kJ_per_mol": -0.1}, {"change": "1/2 Ti2(C6H15NSi)2(NMe2)4, crystal → TiC10H27N3Si (the monomer), gas", "static_energy_kJ_per_mol": {"rev-vdW-DF2": 294.5, "r²SCAN-D4": 295.4, "r²SCAN+rVV10": 312.7, "PBE0-D4": 287.3, "range": "25.4 kJ/mol, 9% of their mean size"}, "enthalpy_at_298_K_kJ_per_mol": {"rev-vdW-DF2": 291.1, "r²SCAN-D4": 292.0, "r²SCAN+rVV10": 309.3, "PBE0-D4": 283.9, "range": "25.4 kJ/mol, 9% of their mean size"}, "entropy_at_298_K_and_1_bar_J_per_mol_K": 280, "zero_point_change_kJ_per_mol": -4.2}], "vapour_pressure_over_the_crystal": {"°C": [25, 200, 250, 300], "log10_Pa": {"r²SCAN-D4": [-5.5, 2.8, 4.1, 5.2], "r²SCAN+rVV10": [-9.4, 0.4, 1.9, 3.2], "PBE0-D4": [-3.8, 3.8, 5.1, 6.1]}, "K_at_which_it_is_133_Pa_(1_Torr)": {"rev-vdW-DF2": 524, "r²SCAN-D4": 452, "r²SCAN+rVV10": 531, "PBE0-D4": 418, "range": "113 K, 23% of their mean size"}, "share_of_the_molecules_there": {"Ti2(C6H15NSi)2(NMe2)4": {"rev-vdW-DF2": 1.0, "r²SCAN-D4": 1.0, "r²SCAN+rVV10": 1.0, "PBE0-D4": 1.0}, "TiC10H27N3Si (the monomer)": {"rev-vdW-DF2": 2.2e-12, "r²SCAN-D4": 5.1e-17, "r²SCAN+rVV10": 8.2e-14, "PBE0-D4": 8.5e-19}}}, "parts_of_the_first_static_energy_kJ_per_mol": {"parting_the_rigid_molecules_in_rev-vdW-DF2": 161.6, "their_relaxing_in_the_gas_in_rev-vdW-DF2": -10.7, "the_D4_term_of_r²SCAN-D4": 92.7, "the_D4_term_of_PBE0-D4": 139.7}, "in_rev-vdW-DF2": {"mean_bonds_Å": {"measured": {"Ti–N": 1.911, "Ti to Ti (bridged, and perhaps no bond)": 2.794}, "relaxed_crystal": {"Ti–N": 1.924, "Ti to Ti (bridged, and perhaps no bond)": 2.798}, "gas": {"Ti–N": 1.926, "Ti to Ti (bridged, and perhaps no bond)": 2.798}}, "crystal": {"density_g_per_cm3": 1.168, "short_contacts_between_molecules_Å": {"C···H": 2.7, "H···H": 2.23, "C···C": 3.68}, "lowest_optical_modes_at_Γ_cm-1": "27 30 32 32 36 40 40 41 47 49 54 55", "space_group": "P2_1/c", "hall_symbol": "-P 2ybc", "cell_Å_and_degrees": [10.481, 12.75, 14.482, 90.0, 128.796, 90.0], "fractional_sites": "Ti 0.8345 0.9763 0.4116; Si 0.0755 0.7683 0.5082; N 0.6985 0.9245 0.4489; N 0.7147 0.9918 0.2443; N 0.0363 0.9027 0.4920; C 0.7615 0.9093 0.5701; C 0.5270 0.8966 0.3639; C 0.7457 0.9519 0.1665; C 0.5730 0.0602 0.1851; C 0.0741 0.5935 0.6349; C 0.3340 0.7922 0.4893; C 0.7477 0.6984 0.3112; C 0.0602 0.7134 0.6224; C 0.2886 0.7386 0.5599; C 0.9274 0.6977 0.3620; H 0.6949 0.9587 0.5910; H 0.8924 0.9296 0.6334; H 0.7473 0.8267 0.5867; H 0.5065 0.8126 0.3717; H 0.4813 0.9096 0.2726; H 0.4503 0.9431 0.3775; H 0.6414 0.9038 0.0938; H 0.8563 0.9026 0.2162; H 0.7641 0.0166 0.1243; H 0.5856 0.1294 0.1447; H 0.5551 0.0897 0.2480; H 0.4588 0.0185 0.1133; H 0.9665 0.5555 0.5546; H 0.0822 0.5660 0.7107; H 0.1832 0.5634 0.6481; H 0.2452 0.7738 0.3939; H 0.4560 0.7676 0.5199; H 0.3359 0.8782 0.4982; H 0.7340 0.6688 0.3763; H 0.6702 0.6492 0.2310; H 0.6955 0.7783 0.2862; H 0.1576 0.7515 0.7078; H 0.9434 0.7394 0.6003; H 0.3796 0.7585 0.6549; H 0.2962 0.6522 0.5554; H 0.9391 0.7313 0.2972; H 0.9714 0.6160 0.3760"}, "gas": {"Ti2(C6H15NSi)2(NMe2)4": {"search": "The learned potential OrbMol-v2 relaxed 64 shaken starts, with any groups turned, and no other isomer tried. DFT relaxed the shape that it has in the crystal's start, and the potential's lowest. The second ended lower, by 5.9 kJ/mol.", "ligand_atoms_at_bonding_distance": "Ti has 4 N (×2)", "dipole_D": 0.0, "symmetry_within_0.3_Å": {"symmetry_number": 1}, "lowest_modes_cm-1": "32 32 33 48 55 58 62 64 67 75 80 80", "structure_Å": "Ti -0.901 1.064 -0.111; Ti 0.901 -1.064 0.111; Si -1.748 -1.554 -1.951; Si 1.748 1.554 1.951; N -2.564 1.128 0.866; N -0.680 2.583 -1.264; N 2.564 -1.128 -0.866; N 0.680 -2.583 1.264; N -0.630 -0.607 -0.994; N 0.630 0.607 0.994; C -3.665 2.041 0.628; C -2.844 0.207 1.955; C -0.259 2.639 -2.649; C -0.868 3.899 -0.678; C 3.665 -2.041 -0.628; C 2.844 -0.207 -1.955; C 0.259 -2.639 2.649; C 0.868 -3.899 0.678; C -3.296 0.645 -3.037; C -2.918 -3.077 0.214; C 0.393 -2.830 -3.440; C 2.918 3.077 -0.214; C -0.393 2.830 3.440; C 3.296 -0.645 3.037; C -2.380 -0.528 -3.413; C -3.241 -2.096 -0.923; C -0.896 -3.095 -2.647; C 3.241 2.096 0.923; C 0.896 3.095 2.647; C 2.380 0.528 3.413; H -4.596 1.491 0.373; H -3.441 2.720 -0.208; H -3.887 2.656 1.526; H -3.037 0.751 2.903; H -1.991 -0.469 2.121; H -3.738 -0.414 1.743; H -1.014 3.152 -3.281; H -0.114 1.625 -3.048; H 0.695 3.197 -2.763; H 0.064 4.501 -0.708; H -1.182 3.820 0.377; H -1.653 4.472 -1.216; H 4.596 -1.491 -0.373; H 3.441 -2.720 0.208; H 3.887 -2.656 -1.526; H 3.037 -0.751 -2.903; H 1.991 0.469 -2.121; H 3.738 0.414 -1.743; H 0.114 -1.625 3.048; H -0.695 -3.197 2.763; H 1.014 -3.152 3.281; H -0.064 -4.501 0.708; H 1.182 -3.820 -0.377; H 1.653 -4.472 1.216; H -4.209 0.295 -2.528; H -3.613 1.221 -3.922; H -2.793 1.351 -2.354; H -2.137 -2.672 0.877; H -2.547 -4.037 -0.179; H -3.802 -3.298 0.834; H 0.214 -2.148 -4.287; H 0.821 -3.758 -3.852; H 1.160 -2.363 -2.801; H 2.547 4.037 0.179; H 3.802 3.298 -0.834; H 2.137 2.672 -0.877; H -0.214 2.148 4.287; H -0.821 3.758 3.852; H -1.160 2.363 2.801; H 4.209 -0.295 2.528; H 3.613 -1.221 3.922; H 2.793 -1.351 2.354; H -1.510 -0.161 -3.990; H -2.915 -1.220 -4.090; H -3.713 -1.185 -0.514; H -3.986 -2.542 -1.609; H -0.692 -3.798 -1.820; H -1.640 -3.604 -3.290; H 3.713 1.185 0.514; H 3.986 2.542 1.609; H 0.692 3.798 1.820; H 1.640 3.604 3.290; H 1.510 0.161 3.990; H 2.915 1.220 4.090"}, "TiC10H27N3Si (the monomer)": {"search": "The learned potential OrbMol-v2 relaxed 40 shaken starts, with its groups turned and its ligands swung about the metal. DFT relaxed the shape that it has in the crystal's start, and the potential's lowest. The first ended lower, by 0.3 kJ/mol. A longer search with the potential, from another seed, then proposed a form. DFT relaxed that, which gained under 0.3 kJ/mol, if anything.", "net_unpaired_electrons": 0, "ligand_atoms_at_bonding_distance": "Ti has 3 N", "dipole_D": 3.35, "symmetry_within_0.3_Å": {"symmetry_number": 1, "is_chiral": true}, "lowest_modes_cm-1": "4 23 25 39 41 50 63 78 91 106 111 132", "structure_Å": "Ti 1.567 0.027 -0.275; Si -1.709 -0.879 0.139; N -0.025 -0.588 -0.091; N 2.386 0.332 1.451; N 1.628 1.330 -1.702; C 1.808 -0.010 2.743; C 3.631 1.065 1.619; C 0.525 1.723 -2.568; C 2.804 2.146 -1.961; C -3.507 -1.836 2.201; C -2.045 -1.746 -2.592; C -2.153 1.879 0.839; C -2.031 -1.554 1.880; C -2.333 -2.135 -1.135; C -2.653 0.752 -0.076; H 2.504 -0.638 3.337; H 0.869 -0.560 2.607; H 1.602 0.901 3.342; H 3.476 2.014 2.170; H 4.088 1.315 0.648; H 4.373 0.471 2.191; H 0.251 2.786 -2.409; H -0.356 1.102 -2.367; H 0.798 1.613 -3.637; H 3.126 2.063 -3.018; H 3.656 1.838 -1.334; H 2.612 3.220 -1.760; H -4.118 -0.923 2.123; H -3.639 -2.230 3.222; H -3.937 -2.576 1.508; H -2.553 -0.807 -2.867; H -2.383 -2.519 -3.302; H -0.966 -1.593 -2.754; H -2.263 1.613 1.904; H -2.702 2.821 0.678; H -1.084 2.081 0.665; H -1.432 -2.476 1.999; H -1.618 -0.834 2.610; H -1.865 -3.110 -0.905; H -3.419 -2.278 -0.989; H -2.575 1.065 -1.132; H -3.729 0.563 0.102"}}}, "run_times": ["r²SCAN single point on a molecule, to choose its spin, in VASP (84 atoms): 75 s on 32 vCPUs (AMD EPYC).", "rev-vdW-DF2 relaxation of a crystal and its cell in VASP (168 atoms): 583 s on 16 vCPUs (AMD EPYC).", "rev-vdW-DF2 force constants of a crystal by finite differences in VASP, 3 runs (168 atoms): 3,901 to 5,208 s each on 16 vCPUs (AMD EPYC).", "phonons and free energies from the force constants, in Phonopy (168 atoms): 8 s on 4 vCPUs (AMD EPYC).", "single points on a crystal, up to r²SCAN+rVV10, in VASP (168 atoms): 968 s on 16 vCPUs (AMD EPYC).", "single points on a crystal, up to PBE0, in VASP (168 atoms): 4,122 s on 32 vCPUs (Intel Xeon).", "rev-vdW-DF2 single point on a molecule in its crystal's shape, in VASP (84 atoms): 214 s on 32 vCPUs (AMD EPYC).", "a search of a molecule's shapes, with the learned potential OrbMol-v2, 3 runs (42 to 84 atoms): 89 to 691 s each on 8 vCPUs (AMD EPYC, Intel Xeon).", "rev-vdW-DF2 relaxation of a molecule in VASP, 2 runs (84 atoms): 601 to 1,003 s each on 32 vCPUs (AMD EPYC, Intel Xeon).", "rev-vdW-DF2 force constants of a molecule by finite differences in VASP, 12 runs (84 atoms): 921 to 1,587 s each on 32 vCPUs (AMD EPYC, Intel Xeon).", "single points on a molecule, up to r²SCAN+rVV10, in VASP (84 atoms): 564 s on 32 vCPUs (AMD EPYC).", "single points on a molecule, up to PBE0, in VASP (84 atoms): 1,148 s on 32 vCPUs (AMD EPYC).", "r²SCAN single point on a molecule, to choose its spin, in VASP, 2 runs (42 atoms): 67 to 109 s each on 16 vCPUs (AMD EPYC).", "rev-vdW-DF2 relaxation of a molecule in VASP, 3 runs (42 atoms): 1,188 to 3,327 s each on 16 vCPUs (AMD EPYC).", "rev-vdW-DF2 force constants of a molecule by finite differences in VASP, 6 runs (42 atoms): 2,374 to 3,483 s each on 16 vCPUs (AMD EPYC, Intel Xeon).", "single points on a molecule, up to r²SCAN+rVV10, in VASP (42 atoms): 577 s on 16 vCPUs (AMD EPYC).", "single points on a molecule, up to PBE0, in VASP (42 atoms): 488 s on 16 vCPUs (AMD EPYC)."]}